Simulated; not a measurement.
{"formula": "In2S3", "space_group": "P-3m1", "property": "relaxed structure and formation energy", "method": {"name": "r²SCAN+rVV10", "program": "dft", "known_error": "On layered crystals in our tests, it missed measured formation enthalpies by 0.08 eV per atom and volumes by 1.9% on average. Its competing phases and elements may have used any of our builds. Put on one zero, their energies agreed within 0.13 meV per atom in nine of ten, but about one magnetic run in fifty ended in another state."}, "notes": ["A learned potential took the relaxation's first steps, and DFT finished it. No distortion of lower symmetry was looked for, except any that an order of spins or orbitals brings, so the crystal may be unstable against one.", "The hull is built from a list of measured and predicted phases of these elements, in the same method. Most of those were relaxed by a learned potential and then loosely by DFT, which in a few left the potential's cell as it was.", "A label such as S1 counts that element's sites, in the structure's order.", "The formation energy is relative to fcc In and orthorhombic S₈."], "caution": "Some of these results are doubtful; see the notes after them.", "values": {"formation_energy_eV_per_atom": -0.738, "energy_above_hull_meV_per_atom": 34, "cohesive_energy_eV_per_atom": 3.64, "band_gap_eV": 0.93, "gap_is_direct": false, "least_direct_gap_eV": 1.45, "density_g_per_cm3": 4.78, "volume_Å3_per_atom": 22.66, "magnetic_order": "none", "dimensions_of_bonding": 2, "is_polar": false, "nearest_neighbours_Å": {"In–S": 2.51}, "neighbours": {"In": "6 S (3 at 2.51 and 3 at 2.82 Å)", "S1": "6 In at 2.82 Å", "S2": "3 In at 2.51 Å"}, "shortest_distances_of_other_pairs_Å": {"In–In": 3.8}, "lowest_mixture_of_other_formulas": [{"formula": "In11S16", "space_group": "P-4m2", "share_of_atoms": 0.982, "formation_energy_eV_per_atom": -0.751, "structure_is_from": "the Materials Project"}, {"formula": "S", "share_of_atoms": 0.018}], "energy_above_that_mixture_meV_per_atom": -1}, "measured": ["Measured on In2S3 (I41/amd): cohesive energy 3.45 eV per atom (heats of formation).", "Measured: density 4.8 g/cm³ (γ, layered, stabilised with Sb).", "Measured: density 4.75 g/cm³ (γ, layered, stabilised with As).", "Measured on In2S3 (SOL-A): formation enthalpy -85 kcal/mol (298 K).", "Measured on In2S3 (I41/amd): formation enthalpy -360 kJ/mol (298 K, thermochemical tables).", "Measured on In2S3 (I41/amd): formation enthalpy -356 kJ/mol.", "Measured on In2S3 (γ, P-3m1): optical gap 1.88 eV (300 K, As-doped, absorption).", "Measured on In2S3 (γ, P-3m1): optical gap 1.44 eV (300 K, Sb-doped, absorption).", "Measured on In2S3 (β, I41/amd): smallest direct gap 2.0 eV (300 K, optical).", "Measured on In2S3 (β, tetragonal, spinel type, I41/amd): smallest direct gap 2.03 eV.", "Measured on In2S3 (β, I41/amd): smallest direct gap 2.03 eV (300 K, optical).", "Measured on In2S3 (R-3c): volume 21.83 Å³/atom (diffraction)."], "structure": {"cell": {"a": 3.801, "c": 9.056}, "sites": [["In", "2d", "1/3", "2/3", 0.1964], ["S", "1a", 0, 0, 0], ["S", "2d", "1/3", "2/3", 0.669]], "relaxed_in": "r²SCAN+rVV10", "before_relaxation": {"source": "a calculated one from the Alexandria database", "space_group": "P-3m1", "cell": {"a": 3.847, "c": 9.543}, "sites": [["In", "2d", "1/3", "2/3", 0.1883], ["S", "1a", 0, 0, 0], ["S", "2d", "1/3", "2/3", 0.6832]]}}, "notes_on_the_results": {"notes": ["Through its 6 S, In shares edges with 9 In, and corners with 3 In (In–S–In 180°).", "The strongest bonds, judged by their lengths, form layers, and the shortest contact between those is S–S at 3.77 Å.", "The crystal lies 34 meV per atom above another structure of this formula, a measured one (COD 4000813) in space group I4_1/amd. That structure has a formation energy of −0.772 eV per atom and 23.7 Å³ per atom, and is listed with 40 atoms in its primitive cell. On its own mesh of k-points, that structure's gap is 1.5 eV in r²SCAN+rVV10.", "No moments survive from a start with parallel spins.", "The band gap is indirect, from a point near k = (0.13, 0.13, 0) to M. The least direct gap lies at a point near k = (0.44, 0, 0.23). Here k is in the reciprocal axes of the conventional cell.", "At its size, the gap in r²SCAN+rVV10 is typically 20 to 40% too narrow, by our tests, and can be under half the real one."]}, "run_times": {"relaxation_and_ground_state": ["The learned potential PET-MAD, first guess at the structure, which DFT may not use (5 atoms): 14 s on 4 vCPUs (AMD EPYC).", "r²SCAN+rVV10 single point (5 atoms, 72 k-points, spin-polarised): 6 s on 4 vCPUs (AMD EPYC).", "r²SCAN+rVV10 relaxation, 2 runs (5 atoms): 9 s (400 k-points, 2 steps) and 12 s (243 k-points, 7 steps) on 4 vCPUs (AMD EPYC).", "r²SCAN+rVV10 single point with band energies, 3 runs (5 atoms, 243 k-points): from 7 s (bands at 22 k-points) to 8 s (bands at 46 k-points) on 4 vCPUs (AMD EPYC), summing to 23 s.", "Together these used 4.3 vCPU-minutes."]}}